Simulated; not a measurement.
{"formula": "BaIn2P2", "space_group": "P2_1/c", "property": "effective masses", "method": {"name": "r²SCAN+rVV10 without spin–orbit coupling or phonons, as the bare bands' conductivity masses, averaged over each edge's carriers at 300 K", "program": "The DFT code and BoltzTraP2 26.3.1", "known_error": "In our tests against HSE06 with spin–orbit coupling, r²SCAN's mean masses were 8% off for the electrons of 12 semiconductors and 13% off for the holes of nine, which were mostly too light."}, "notes": ["A carrier's mass is the harmonic mean over directions.", "The distance to the next band is the least at one k-point, among the states within 0.1 eV of the edge.", "Coordinates of k are in the reciprocal axes of the conventional cell.", "The remaining notes are on the crystal's structure and ground state.", "The gap in r²SCAN+rVV10 is typically 20 to 30% too narrow, by our tests."], "values": {"electron_mass_mₑ": 0.53, "electron_masses_by_direction_mₑ": {"at 9° from c": 0.26, "at 9° from the normal to the bc plane": 1.1, "along b": 1.1}, "electron_density_of_states_mass_mₑ": 1.3, "effective_density_of_conduction_states_at_300_K_per_cm3": 3.6e+19, "conduction_bottom_at": "near k = (0.36, 0, −0.04)", "distance_to_the_next_conduction_band_eV": 0.0, "hole_mass_mₑ": 0.74, "hole_masses_by_direction_mₑ": {"at 4° from c": 0.53, "along b": 0.9, "at 4° from the normal to the bc plane": 0.95}, "hole_density_of_states_mass_mₑ": 1.8, "effective_density_of_valence_states_at_300_K_per_cm3": 5.9e+19, "valence_top_at": "near k = (0.18, 0.24, −0.18)", "distance_to_the_next_valence_band_eV": 0.19}, "structure": {"cell": {"a": 7.562, "b": 10.301, "c": 7.873, "beta": 116.52}, "sites": [["Ba", "4e", 0.0803, 0.1039, 0.2671], ["In", "4e", 0.425, 0.7124, 0.8781], ["In", "4e", 0.4316, 0.0106, 0.76], ["P", "4e", 0.2038, 0.6769, 0.0461], ["P", "4e", 0.2802, 0.1174, 0.9646]], "relaxed_in": "r²SCAN+rVV10", "starting_structure": "a guess, made by putting other elements into another crystal's structure, and relaxing or resizing it with learned potentials"}, "ground_state": {"method": "r²SCAN+rVV10", "program": "dft", "energy_above_hull_meV_per_atom": 35, "magnetic_order": "none"}, "notes_on_the_results": {"notes": ["The remaining notes are on the crystal's structure and ground state.", "The crystal lies 35 meV per atom above another structure of this formula, a measured one (COD 2017325) in space group P2_1/m."]}, "run_times": {"this_property": ["r²SCAN+rVV10 single point with band energies, 7 runs (20 atoms, 3×3×3 k-mesh): from 11 s (bands at 2 k-points) to 40 s (bands at 232 k-points) on 16 vCPUs, summing to 3.3 min.", "BoltzTraP2, band interpolation and Boltzmann transport (20 atoms, 8 bands, 738 irreducible k-points): 14 s on 4 vCPUs (Intel Xeon).", "Together these used 54 vCPU-minutes."]}}